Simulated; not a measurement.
{"formula": "LaAlSe2", "space_group": "Pm", "property": "Bader charges", "method": {"name": "r²SCAN, with Bader's analysis of the density", "program": "our DFT code", "known_error": "In our tests on over 100 crystals, our DFT code's and VASP's mean charges of an element differed by 0.01 e in the median, and by about 0.3 e at most, in perchlorates, where our DFT code's match a calculation with all the electrons."}, "notes": ["A Bader charge is not an oxidation state: in a salt it's usually smaller, and in an alloy it also counts how the atoms share the space.", "Our own script averages the atoms' charges, and gives any maximum of the density on a bond between two like atoms of a non-metal or metalloid to those atoms."], "caution": "The crystal's structure or ground state is in some doubt; see the notes after the results.", "structure": {"cell": {"a": 4.287, "b": 4.168, "c": 5.939, "beta": 109.66}, "sites": [["La", "1a", 0, 0, 0], ["Al", "1b", 0.3596, 0.5, 0.424], ["Se", "1a", 0.7109, 0, 0.421], ["Se", "1b", 0.4332, 0.5, 0.8499]], "relaxed_in": "r²SCAN", "starting_structure": "a calculated one from the Alexandria database"}, "values": {"mean_charges_e": {"La": 1.67, "Al": 1.12, "Se": -1.39}, "mean_basin_volumes_Å3": {"La": 21.9, "Al": 14.5, "Se": 31.7}}, "ground_state": {"method": "r²SCAN", "program": "our DFT code", "energy_above_hull_meV_per_atom": 120, "magnetic_order": "none"}, "notes_on_the_results": {"notes": ["The remaining notes are on the crystal's structure and ground state.", "In r²SCAN, a gap as narrow as this crystal's is often half the real one, or less."]}, "run_times": {"this_property": ["Our DFT code, r²SCAN single point with Bader charges (4 atoms, 400 k-points): 19 s on 4 vCPUs (AMD EPYC)."]}}